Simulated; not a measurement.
{"material": "Sn(100) on LiF(001) (rock salt structure)", "family": "metal films on oxides and halides", "design": {"metal": "Sn(100)", "substrate": "LiF(001)"}, "interface": "Sn(100) on LiF(001) (rock salt structure)", "metal_structure": "β-tin", "model": "A clean film on a clean face, at 0 K. It is strained to a common cell with at least six of its atoms to a layer, and never to a smaller one or a multiple of that, even where the two lattices match, so it usually meets the face at many different sites. The work of adhesion is the work to part them, or twice the metal's surface energy if that is less. The contact angle follows from it by the Young–Dupré equation.", "method": "r²SCAN+rVV10 with PAW, in the DFT code. The learned potential PET-MAD searched for the face's reconstruction and the film's placing, and DFT relaxed the lowest that it found, with the ceramic's lower half held and the film's outer layers rigid. There is no dipole correction. Each material's crystal, the ceramic's surface energy and the metal's were calculated once beforehand, and aren't among this design's timed runs. The crystals are from the DFT code, and a surface energy whose method isn't given above is from the DFT code.", "check_against_measurements": {"summary": "The work of adhesion was compared with published wetting, mostly read at second hand (Harding 1970, Ogino 1973, Li 1992, Gladkikh 2015, and others). Nearly all is of liquid drops, whose works were divided by 0.78, the median ratio of the liquids' measured tensions to the calculated surface energies. On 46 pairs, changes were 0.73 J/m² off, against 0.84 for predicting none, but changes of substrate alone were no better than predicting none, and Fe, Co and Ni on silica came out about 1 J/m² too low. So the least change is supported only for a change of metal. A single contact angle, fitted to all pairs, does better, at 0.60. Pairs that reacted in the laboratory were left out, though some are allowed here, such as Ti on MgO. The angle was not scored, and the height and the barrier are unchecked. Three pairs that were found later, on Y₂O₃ and BaTiO₃, were missed by 0.4 to 0.6 J/m², and leave those figures nearly as they are. Only 16 of the listed crystals were compared, so the rest are unchecked, as are films of Sb, Bi and compounds.", "properties": {"work of adhesion": {"bar": "missed, with an error in a change of 0.73 J/m² where at most 0.45 was allowed, and 73% of signs right where 80% were needed", "least_change_taken_as_resolved": "0.8 J/m²"}}, "failed": {"a work of adhesion's change between two substrates": "an error in a change of 0.68 J/m², against a bar of 0.45 and 0.60 for predicting no change"}}, "work_of_adhesion_J_per_m2": 0.29, "work_to_part_J_per_m2": 0.29, "work_to_part_before_sides_relax_J_per_m2": 0.29, "work_to_part_by_PET_MAD_J_per_m2": 0.1, "given_back_as_sides_relax_J_per_m2": {"film": 0.0, "ceramic": 0.0}, "contact_angle_degrees": 121, "metal_surface_energy_J_per_m2": 0.59, "ceramic_surface_energy_mean_of_both_faces_J_per_m2": 0.54, "first_layer_above_highest_ceramic_atom_angstrom": 3.31, "first_layer_to_nearest_ceramic_atom": {"Sn–F": {"least_angstrom": 3.31, "mean_angstrom": 3.42, "film_atoms": 8, "film_atoms_near_the_least": 8, "near_means_within_angstrom": 0.35}, "Sn–Li": {"least_angstrom": 3.57, "mean_angstrom": 3.66, "film_atoms": 8, "film_atoms_near_the_least": 8, "near_means_within_angstrom": 0.35}}, "in_the_top_angstrom_of_a_cell_of_the_bare_face": "1 F and 1 Li", "area_angstrom2": 71.0, "film_principal_strains": [0.0112, -0.0512], "angle_as_laid_between_film_shortest_in_plane_bond_and_face_shortest_repeat_degrees": 14.0, "k_mesh": [4, 2, 1], "electron_barrier_with_HSE06_edges_eV": 6.21, "ceramic_HSE06_gap_on_its_mesh_eV": 11.78, "barrier_range_over_the_middle_atoms_eV": 0.02, "barrier_definition": "The bulk's HSE06 conduction edge, lined up on the electrostatic potential at the slab's middle atoms, less the slab's r²SCAN+rVV10 Fermi level. The range is the span of those atoms' line-ups. That span is between single sites of a thin, relaxed slab, and isn't the mean's error. In 173 test designs the innermost atoms alone moved the mean by at most about 0.25 eV.", "structure_relaxed_by_PET_MAD": {"cell_angstrom": [[2.81, 5.619, 0.0], [-11.238, 2.81, 0.0], [0.0, 0.0, 31.274]], "elements": ["F", "F", "F", "F", "F", "F", "F", "F", "F", "Li", "Li", "Li", "Li", "Li", "Li", "Li", "Li", "Li", "F", "F", "F", "F", "F", "F", "F", "F", "F", "Li", "Li", "Li", "Li", "Li", "Li", "Li", "Li", "Li", "F", "F", "F", "F", "F", "F", "F", "F", "F", "Li", "Li", "Li", "Li", "Li", "Li", "Li", "Li", "Li", "F", "F", "F", "F", "F", "F", "F", "F", "F", "Li", "Li", "Li", "Li", "Li", "Li", "Li", "Li", "Li", "F", "F", "F", "F", "F", "F", "F", "F", "F", "Li", "Li", "Li", "Li", "Li", "Li", "Li", "Li", "Li", "Sn", "Sn", "Sn", "Sn", "Sn", "Sn", "Sn", "Sn", "Sn", "Sn", "Sn", "Sn", "Sn", "Sn", "Sn", "Sn", "Sn", "Sn", "Sn", "Sn", "Sn", "Sn", "Sn", "Sn", "Sn", "Sn", "Sn", "Sn", "Sn", "Sn", "Sn", "Sn"], "positions_angstrom": [[-7.024, 4.216, 5.5], [-7.024, 7.026, 5.5], [-4.215, 4.216, 5.5], [-4.215, 7.026, 5.5], [-1.405, 4.216, 5.5], [-4.215, 1.407, 5.5], [-9.834, 4.216, 5.5], [1.404, 4.216, 5.5], [-1.405, 1.407, 5.5], [-8.428, 2.812, 5.559], [-8.428, 5.622, 5.559], [-5.619, 2.812, 5.559], [-5.619, 5.622, 5.559], [-2.809, 2.812, 5.559], [-2.809, 5.622, 5.559], [0.0, 0.003, 5.559], [0.0, 2.812, 5.559], [0.0, 5.622, 5.559], [-8.428, 2.812, 7.512], [-8.428, 5.621, 7.512], [-5.619, 2.812, 7.512], [-5.619, 5.621, 7.512], [-2.809, 2.812, 7.512], [-2.809, 5.621, 7.512], [0.0, 0.002, 7.512], [0.0, 2.812, 7.512], [0.0, 5.621, 7.512], [-7.023, 4.216, 7.5], [-7.023, 7.026, 7.5], [-4.214, 4.216, 7.5], [-4.214, 7.026, 7.5], [-1.404, 4.216, 7.5], [-4.214, 1.407, 7.5], [-9.833, 4.216, 7.5], [1.405, 4.216, 7.5], [-1.404, 1.407, 7.5], [-7.024, 4.214, 9.497], [-7.024, 7.024, 9.497], [-4.214, 4.214, 9.497], [-4.214, 7.024, 9.497], [-1.405, 4.214, 9.497], [-4.214, 1.405, 9.497], [-9.833, 4.214, 9.497], [1.405, 4.214, 9.497], [-1.405, 1.405, 9.497], [-8.428, 2.81, 9.497], [-8.428, 5.619, 9.497], [-5.619, 2.81, 9.497], [-5.619, 5.619, 9.497], [-2.81, 2.81, 9.497], [-2.81, 5.619, 9.497], [0.0, 0.0, 9.497], [0.0, 2.81, 9.497], [0.0, 5.619, 9.497], [-8.429, 2.808, 11.527], [-8.43, 5.619, 11.527], [-5.619, 2.807, 11.526], [-5.619, 5.625, 11.525], [-2.809, 2.805, 11.525], [-2.81, 5.625, 11.526], [2.809, 5.622, 11.531], [0.002, 2.808, 11.525], [0.0, 5.624, 11.525], [-7.024, 4.215, 11.495], [-7.03, 7.025, 11.489], [-4.216, 4.214, 11.497], [-4.217, 7.026, 11.477], [-1.409, 4.215, 11.497], [-4.217, 1.406, 11.477], [-9.834, 4.214, 11.485], [1.402, 4.216, 11.49], [-1.405, 1.407, 11.483], [-7.015, 4.218, 13.556], [-7.037, 7.024, 13.569], [-4.211, 4.216, 13.55], [-4.222, 7.03, 13.575], [-1.408, 4.217, 13.548], [-4.216, 1.407, 13.578], [-9.824, 4.215, 13.571], [1.394, 4.217, 13.559], [-1.399, 1.41, 13.575], [-8.43, 2.813, 13.454], [-8.431, 5.617, 13.459], [-5.616, 2.814, 13.457], [-5.622, 5.625, 13.451], [-2.808, 2.812, 13.458], [-2.813, 5.616, 13.455], [2.805, 5.62, 13.47], [0.002, 2.816, 13.45], [-0.003, 5.623, 13.45], [-4.456, 7.192, 16.823], [-9.415, 10.038, 16.864], [-3.099, 9.993, 16.926], [-10.74, 7.188, 16.893], [-1.417, 6.797, 16.828], [-6.37, 9.671, 16.871], [-0.058, 9.646, 16.96], [-7.698, 6.858, 16.895], [-2.698, 4.425, 19.887], [-7.618, 7.226, 19.862], [-1.3, 7.231, 19.823], [-6.22, 10.035, 19.85], [-4.6, 6.84, 19.828], [-9.521, 9.645, 19.847], [-3.205, 9.647, 19.877], [-10.926, 6.837, 19.856], [-4.355, 7.379, 22.841], [-9.272, 10.189, 22.841], [-2.951, 10.189, 22.841], [-10.677, 7.379, 22.841], [-1.546, 6.677, 22.841], [-6.462, 9.486, 22.841], [-0.141, 9.486, 22.841], [-7.867, 6.677, 22.841], [-2.6, 4.57, 25.774], [-7.516, 7.379, 25.774], [-1.195, 7.379, 25.774], [-6.111, 10.189, 25.774], [-4.706, 6.677, 25.774], [-9.623, 9.486, 25.774], [-3.302, 9.486, 25.774], [-11.028, 6.677, 25.774]]}, "structure_relaxed_by_DFT": {"cell_angstrom": [[2.81, 5.619, 0.0], [-11.238, 2.81, 0.0], [0.0, 0.0, 31.274]], "elements": ["F", "F", "F", "F", "F", "F", "F", "F", "F", "Li", "Li", "Li", "Li", "Li", "Li", "Li", "Li", "Li", "F", "F", "F", "F", "F", "F", "F", "F", "F", "Li", "Li", "Li", "Li", "Li", "Li", "Li", "Li", "Li", "F", "F", "F", "F", "F", "F", "F", "F", "F", "Li", "Li", "Li", "Li", "Li", "Li", "Li", "Li", "Li", "F", "F", "F", "F", "F", "F", "F", "F", "F", "Li", "Li", "Li", "Li", "Li", "Li", "Li", "Li", "Li", "F", "F", "F", "F", "F", "F", "F", "F", "F", "Li", "Li", "Li", "Li", "Li", "Li", "Li", "Li", "Li", "Sn", "Sn", "Sn", "Sn", "Sn", "Sn", "Sn", "Sn", "Sn", "Sn", "Sn", "Sn", "Sn", "Sn", "Sn", "Sn", "Sn", "Sn", "Sn", "Sn", "Sn", "Sn", "Sn", "Sn", "Sn", "Sn", "Sn", "Sn", "Sn", "Sn", "Sn", "Sn"], "positions_angstrom": [[-7.024, 4.216, 5.5], [-7.024, 7.026, 5.5], [-4.215, 4.216, 5.5], [-4.215, 7.026, 5.5], [-1.405, 4.216, 5.5], [-4.215, 1.407, 5.5], [-9.834, 4.216, 5.5], [1.404, 4.216, 5.5], [-1.405, 1.407, 5.5], [-8.428, 2.812, 5.559], [-8.428, 5.622, 5.559], [-5.619, 2.812, 5.559], [-5.619, 5.622, 5.559], [-2.809, 2.812, 5.559], [-2.809, 5.622, 5.559], [0.0, 0.003, 5.559], [0.0, 2.812, 5.559], [0.0, 5.622, 5.559], [-8.428, 2.812, 7.512], [-8.428, 5.621, 7.512], [-5.619, 2.812, 7.512], [-5.619, 5.621, 7.512], [-2.809, 2.812, 7.512], [-2.809, 5.621, 7.512], [0.0, 0.002, 7.512], [0.0, 2.812, 7.512], [0.0, 5.621, 7.512], [-7.023, 4.216, 7.5], [-7.023, 7.026, 7.5], [-4.214, 4.216, 7.5], [-4.214, 7.026, 7.5], [-1.404, 4.216, 7.5], [-4.214, 1.407, 7.5], [-9.833, 4.216, 7.5], [1.405, 4.216, 7.5], [-1.404, 1.407, 7.5], [-7.024, 4.214, 9.497], [-7.024, 7.024, 9.497], [-4.214, 4.214, 9.497], [-4.214, 7.024, 9.497], [-1.405, 4.214, 9.497], [-4.214, 1.405, 9.497], [-9.833, 4.214, 9.497], [1.405, 4.214, 9.497], [-1.405, 1.405, 9.497], [-8.428, 2.81, 9.497], [-8.428, 5.619, 9.497], [-5.619, 2.81, 9.497], [-5.619, 5.619, 9.497], [-2.81, 2.81, 9.497], [-2.81, 5.619, 9.497], [0.0, 0.0, 9.497], [0.0, 2.81, 9.497], [0.0, 5.619, 9.497], [-8.428, 2.809, 11.483], [-8.428, 5.619, 11.482], [-5.619, 2.809, 11.484], [-5.619, 5.62, 11.483], [-2.81, 2.808, 11.483], [-2.809, 5.62, 11.483], [2.809, 5.619, 11.484], [-0.0, 2.81, 11.482], [0.0, 5.62, 11.483], [-7.023, 4.214, 11.489], [-7.024, 7.024, 11.489], [-4.214, 4.214, 11.489], [-4.213, 7.024, 11.488], [-1.405, 4.214, 11.489], [-4.215, 1.405, 11.489], [-9.834, 4.214, 11.488], [1.405, 4.214, 11.488], [-1.404, 1.405, 11.489], [-7.025, 4.214, 13.487], [-7.023, 7.023, 13.492], [-4.215, 4.214, 13.483], [-4.214, 7.024, 13.488], [-1.404, 4.214, 13.484], [-4.214, 1.404, 13.492], [-9.835, 4.214, 13.482], [1.407, 4.215, 13.482], [-1.405, 1.406, 13.493], [-8.428, 2.81, 13.435], [-8.429, 5.616, 13.438], [-5.617, 2.813, 13.442], [-5.62, 5.619, 13.438], [-2.808, 2.81, 13.437], [-2.811, 5.614, 13.441], [2.809, 5.618, 13.442], [0.001, 2.814, 13.438], [-0.001, 5.618, 13.436], [-4.446, 7.249, 16.778], [-9.375, 10.047, 16.824], [-3.044, 10.055, 16.824], [-10.763, 7.235, 16.771], [-1.441, 6.808, 16.801], [-6.368, 9.63, 16.76], [-0.041, 9.621, 16.798], [-7.755, 6.817, 16.831], [-2.845, 4.055, 19.738], [-7.755, 6.867, 19.769], [-1.44, 6.862, 19.751], [-6.362, 9.677, 19.715], [-4.45, 7.192, 19.732], [-9.375, 9.998, 19.767], [-3.053, 10.0, 19.76], [-10.77, 7.186, 19.721], [-4.351, 7.381, 22.773], [-9.267, 10.19, 22.773], [-2.946, 10.19, 22.773], [-10.672, 7.381, 22.773], [-1.541, 6.679, 22.773], [-6.458, 9.488, 22.773], [-0.136, 9.488, 22.773], [-7.862, 6.679, 22.773], [-2.595, 4.572, 25.707], [-7.511, 7.381, 25.707], [-1.19, 7.381, 25.707], [-6.107, 10.19, 25.707], [-4.702, 6.679, 25.707], [-9.618, 9.488, 25.707], [-3.297, 9.488, 25.707], [-11.023, 6.679, 25.707]]}, "run_times": ["search of a film's placings with PET-MAD (122 atoms): 80 s on 16 vCPUs (AMD EPYC).", "r²SCAN+rVV10 relaxation of a slab, 5 runs (32 to 122 atoms): 22 to 134 s each on 16 vCPUs (AMD EPYC).", "r²SCAN+rVV10 relaxation of a joined cell (122 atoms): 561 s on 16 vCPUs (Intel Xeon).", "r²SCAN+rVV10 relaxation of a bare slab, 2 runs (90 atoms): 47 to 145 s each on 16 vCPUs (Intel Xeon).", "r²SCAN+rVV10 relaxation of a bare film in the DFT code, 2 runs (32 atoms): 66 to 111 s each on 16 vCPUs (Intel Xeon).", "r²SCAN+rVV10 single point of a crystal (2 atoms): 6 s on 16 vCPUs (Intel Xeon).", "HSE06 single point of a crystal (2 atoms): 11 s on 16 vCPUs (Intel Xeon).", "r²SCAN+rVV10 single point of a joined cell (122 atoms): 136 s on 16 vCPUs (Intel Xeon)."]}